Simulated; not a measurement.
{"formula": "Cs2KReO4", "space_group": "I-4", "property": "spin–orbit splittings at the band edges", "method": {"name": "r²SCAN with spin–orbit coupling", "program": "dft", "known_error": "In our tests on 11 semiconductors with no atom heavier than tellurium, r²SCAN's split-off energies were typically 5% under the measured ones (in Carrier and Wei, arXiv:cond-mat/0403409), while its gaps are usually too narrow, and its spin splittings have had only one test against measurement (Sakano et al., arXiv:1205.3005)."}, "notes": ["The bands, and so the gap, were made self-consistent with spin–orbit coupling, with no atom moved.", "Coordinates of k are in the reciprocal axes of the conventional cell.", "The remaining notes are on the crystal's structure and ground state.", "The gap in r²SCAN is typically 20 to 30% too narrow, by our tests."], "values": {"r²SCAN_gap_without_the_coupling_eV": 2.02, "r²SCAN_gap_with_the_coupling_eV": 1.98, "valence_top_at": "zone-boundary point k = (0.5, 0.5, 0.5)", "conduction_bottom_at": "near k = (0.02, 0.02, 1)", "valence_spin_splitting_meV": 9, "conduction_spin_splitting_meV": 12, "conduction_spin_splitting_coefficient_α_eV_Å": 0.21}, "structure": {"cell": {"a": 6.646, "c": 8.05}, "sites": [["Cs", "2a", 0, 0, 0], ["Cs", "2c", 0, 0.5, 0.25], ["K", "2b", 0, 0, 0.5], ["Re", "2d", 0, 0.5, 0.75], ["O", "8g", 0.1612, 0.2917, 0.6891]], "relaxed_in": "r²SCAN", "starting_structure": "a calculated one from the Alexandria database"}, "ground_state": {"method": "r²SCAN", "program": "dft", "energy_above_hull_meV_per_atom": 8, "magnetic_order": "none"}, "notes_on_the_results": {"notes": ["Without the coupling, the conduction edge at the zone-boundary point k = (0, 0, 1) has three levels within 553 meV. With it, the second pair of levels there lies 546 meV higher than the first, and the third 735 meV higher. The closest fit to one threefold level has a split-off energy of 364 meV. That doesn't count as a value, since levels so far apart may be unrelated, and fit by chance.", "Without the coupling, the valence edge isn't a threefold level that lies clear of the other bands, so it gets no split-off energy.", "Spins at the valence edge: the band's two branches lie 8.8 meV apart. The edge is a valley away from the k-points at which time reversal makes them meet, so it has no linear coefficient. Of such points the band comes nearest to the edge at the zone-boundary point k = (0.5, 0, 0.5), 42 meV lower, near which its branches part by 2αk, with α of 0.07 eV Å roughly along [3 3 1], under 0.05 roughly along [2 −2 1], and next to nothing at right angles to both.", "Spins at the conduction edge: the band's two branches lie 12 meV apart. The edge lies 0.028 Å⁻¹ from the zone-boundary point k = (0, 0, 1), where time reversal makes them meet, and 3.2 meV lower than the band there. Near that point they part by 2αk, with a linear coefficient α of 0.21 eV Å across [0 0 1] and next to nothing along it. The spins turn the opposite way to k as k goes round the point, in Dresselhaus's pattern. Their component along any one axis makes up at most 50% of their squared length, with each direction of k weighted by its splitting squared. Rashba's pattern makes up 0% of the spins' squared length, with the same weights."]}, "run_times": {"this_property": ["r²SCAN+SOC single point with band energies (8 atoms, 4×4×4 k-mesh, with a search for the band edges over many further k-points): 26 s on 16 vCPUs (Intel Xeon)."]}}